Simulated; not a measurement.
{"fragment": "cyclo[C(CH2CH3)(Si)CHCHCHCH]", "formula": "SiC7H9", "face": "NiSi(111)", "about": "Part of a network of reactions for the thermal atomic layer deposition of NiSi on itself. The slab was cut from the crystal at rev-vdW-DF2's lattice (a = 5.156, b = 3.364, c = 5.600 Å), and is 8.2 Å thick, with its lowest 57% of atoms held and Ni and Si outermost. In rev-vdW-DF2 it had the lowest surface energy, by only 1 to 3%, of 39 endings of 9 low-index faces that aren't polar, each in its smallest cell, at chemical potentials midway between those of the film's equilibria with its two neighbouring solids. In rev-vdW-DF2's tests of this slab with Cl, CO and an adatom, a finer k-mesh than the energies' moved an energy of adsorption by up to 0.01 eV (0.8%), a wider cell (where the site was the same) by 0.009 eV (0.7%), and more held layers by 0.03 eV (2.3%), where the percentages are of those energies' mean size.", "method": "Plane-wave PAW DFT. rev-vdW-DF2 made the structures and vibrations, from starts that learned potentials proposed, and r²SCAN+rVV10, optB88-vdW and RPBE are single points on those structures. optB88-vdW is close kin to rev-vdW-DF2, so their agreement shows little, and RPBE has no dispersion, so it binds large fragments too weakly. A star marks what is adsorbed. Each fragment is alone in its cell on a clean face, where a film that grows is crowded and rough. Energies are electronic, with no zero-point energy unless they say so. The slab is Ni42Si48, with its lowest 51 atoms held, in a cell of 1.16 nm² by 27.5 Å, with a dipole correction. Its k-mesh is 2×2 shifted for structures and 3×3 shifted for energies, which are extrapolated from a Gaussian smearing of 0.2 eV. Each energy had a search for lower electronic states. rev-vdW-DF2's also tested for a magnet, and the other methods have spin only where it found one. Free molecules and solids were relaxed in rev-vdW-DF2 too, in cells and meshes of their own, and each method has one cutoff for them and the slab. Atoms count as bonded within 1.22 times the sum of their covalent radii plus 0.1 Å, and hollows of different stacking aren't told apart. Wavenumbers are with the slab held still, so by the reduced mass the stretch of a bond to one of its atoms is too low, by up to about half where that atom is much the lighter.", "search": "The learned potential PET-MAD relaxed 112 starts, which were made by docking it at random sites. It then tried 96 changes to the lowest. Another learned potential relaxed 144 more starts. DFT relaxed 5 of the proposed structures.", "known_errors": ["Against 9 binding energies of H, O and small molecules on Ru, Rh and Ir, derived from measurements, the mean absolute error was 0.33 eV (29% of the mean size) in rev-vdW-DF2, 0.49 (43%) in r²SCAN+rVV10, 0.33 (29%) in optB88-vdW and 0.29 (25%) in RPBE. In rev-vdW-DF2, all of them were too strong. RPBE's error is mostly that of NH₃ and two alkanes, which it binds too weakly or not at all. In rev-vdW-DF2, 7 differences between them of over 0.2 eV (0.61 on average) were 25% off, and 100% had the right sign. So rev-vdW-DF2 missed our pass mark (0.2 eV and 25%, with differences under 50% off and 85% right in sign). Trends between faces are barely tested. No measured case had a halogen, a precursor or a large ligand, or was on Mo or a compound.", "A random 75 early fragments were searched again, about three times as hard and from another seed. In rev-vdW-DF2 that found a state over 0.1 eV lower (3% of a mean formation energy) in 6 of them, by at most 0.8 eV. The larger ones among them had had about 50 to 65 starts on PET-MAD, where later ones have 112."], "first_starts_that_became_something_else_on_PET-MAD": {"(EtCp)* + Si*": 16, "[CH3][CH2][C]12[CH][CH][CH][CH]1[Si]2*": 9, "[CH3][CH2][C]12[CH]3[CH]4[CH]5[CH]1[Si]4532*": 8, "cyclo[C(CH2CH3)CH(Si)CHCHCH]*": 7, "others": 14}, "formation_energy_eV": {"reaction": "7 CH4(g) + SiH4(g) → cyclo[C(CH2CH3)(Si)CHCHCHCH]* + 11.5 H2(g)", "rev-vdW-DF2": 5.26, "r²SCAN+rVV10": 5.93, "optB88-vdW": 5.38, "RPBE": 7.69, "range": "2.43 eV, 40% of their mean size (0.67 eV without RPBE)", "signs": "agree"}, "in_rev-vdW-DF2": {"bonded": "Si to 2 Ni and 3 Si; C to 1 Si (×2)", "bonds_to_the_slab_Å": {"Si9–Si(s)": [2.38, 2.42, 2.5], "Si9–Ni(s)": [2.48, 2.62], "C14–Si(s)": [1.99], "C16–Si(s)": [1.93]}, "own_bonds_Å": {"C1–C5": 1.52, "C5–C8": 1.55, "C8–Si9": 2.03, "C8–C10": 1.5, "C10–C12": 1.35, "C12–C14": 1.49, "C8–C16": 1.57, "C14–C16": 1.55}, "bader_charge_e": -1.0, "bader_charges_e": {"C1": 0.02, "C5": 0.05, "C8": -0.47, "Si9": 0.56, "C10": -0.05, "C12": -0.04, "C14": -0.54, "C16": -0.61}, "work_function_eV": {"clean": 4.92, "with_it": 4.32}, "d_band_centre_of_the_bonded_atoms_when_clean_eV": -2.1, "largest_move_of_a_slab_atom_Å": 0.33, "poses_and_their_eV_above_it_on_the_structures_mesh": [["Si to 2 Ni and 3 Si; C to 1 Si (×2)", 0.0], ["Si to 3 Ni and 3 Si; C to 1 Si (×2)", 0.06], ["Si to 2 Ni and 3 Si; C to 1 Si (×2)", 0.06], ["Si to 2 Ni and 3 Si; C to 1 Ni; C to 1 Si", 0.27]], "structure_Å": "C1 0.00 0.00 3.86; H2 -0.31 -0.73 3.10; H3 0.50 -0.56 4.66; H4 -0.91 0.45 4.28; C5 0.93 1.05 3.27; H6 1.85 0.57 2.88; H7 1.25 1.75 4.06; C8 0.31 1.90 2.13; Si9 -0.18 0.58 0.67; C10 -0.83 2.75 2.58; H11 -1.72 2.33 3.05; C12 -0.62 4.07 2.39; H13 -1.33 4.85 2.67; C14 0.66 4.35 1.69; H15 1.30 5.10 2.20; C16 1.34 2.95 1.58; H17 2.23 2.92 2.23; Ni(s) 1.05 1.15 -1.41; Si(s) -1.02 2.24 -0.82; Si(s) -1.29 -1.50 -0.17; Ni(s) -2.66 0.45 -0.19; Si(s) 1.89 -0.51 0.05; Si(s) 0.29 5.09 -0.11; Si(s) 2.12 2.76 -0.18"}, "run_times": ["a search for a fragment's poses with the learned potential PET-MAD (107 atoms): 1,086 s on 16 vCPUs (AMD EPYC).", "relaxations with a learned potential, and not DFT (107 atoms): 32 s on one shared H100.", "rev-vdW-DF2 relaxation of a slab, 6 runs (90 to 107 atoms): 40 to 299 s each on 16 vCPUs (AMD EPYC).", "rev-vdW-DF2 single point on a slab, with a search for lower electronic states, 4 runs (90 to 107 atoms): 25 to 416 s each on 16 vCPUs (AMD EPYC).", "r²SCAN+rVV10 single point on a slab, with a search for lower electronic states, 2 runs (90 to 107 atoms): 171 to 270 s each on 16 vCPUs (AMD EPYC).", "optB88-vdW single point on a slab, with a search for lower electronic states, 2 runs (90 to 107 atoms): 38 to 104 s each on 16 vCPUs (AMD EPYC).", "RPBE single point on a slab, with a search for lower electronic states, 2 runs (90 to 107 atoms): 40 to 74 s each on 16 vCPUs (AMD EPYC).", "rev-vdW-DF2 force constants of an adsorbate by finite differences in the DFT code, 3 runs (107 atoms): 690 to 951 s each on 16 vCPUs (AMD EPYC)."]}